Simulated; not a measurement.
{"formula": "Ce2CuGe6", "space_group": "Amm2", "property": "electric field gradients and quadrupole couplings", "method": {"name": "r²SCAN", "program": "dft", "known_error": "In our tests on 74 crystals, none a known magnet or with a U, 83 quadrupole couplings lay typically 10% from the measured ones, but small ones can be far off, and in four salts with nearly degenerate d orbitals Fe's Mössbauer splittings were mostly 1.6 to 3 times too large."}, "notes": ["The gradients are for atoms at rest. Vzz is the tensor's principal value of largest size. A coupling is the size of eQVzz/h, for the isotope's tabulated quadrupole moment Q (Stone, IAEA, INDC(NDS)-0833, 2021). A site's number counts its element's sites in the structure's order.", "Spin–orbit coupling is left out, which can move the gradients at and beside Ce. In our tests it moved some heavy elements' by next to nothing, and Bi's in Bi₂Se₃ by over half.", "The remaining notes are on the crystal's structure and ground state.", "A real form can lie above another if it is made at high pressure or temperature. DFT can also misrank two forms, as r²SCAN puts rutile above anatase, and hcp Co above bcc.", "r²SCAN leaves the 4f electron of trivalent Ce at the Fermi level, which can make an insulator a metal. A partly filled 4f shell has several states in r²SCAN, and a calculation can end in one that is up to 0.1 eV per atom above the lowest.", "r²SCAN can give a metal moments that are too large, or that the real one lacks, and can choose the wrong order."], "caution": "Some of these results are doubtful; see the notes after them.", "structure": {"cell": {"a": 4.19, "b": 4.101, "c": 21.709}, "sites": [["Ce", "2a", 0, 0, 0], ["Ce", "2a", 0, 0, 0.3317], ["Cu", "2b", 0.5, 0, 0.5562], ["Ge", "2a", 0, 0, 0.6133], ["Ge", "2a", 0, 0, 0.7262], ["Ge", "2b", 0.5, 0, 0.1137], ["Ge", "2b", 0.5, 0, 0.2272], ["Ge", "2b", 0.5, 0, 0.4469], ["Ge", "2b", 0.5, 0, 0.8791]], "relaxed_in": "r²SCAN", "starting_structure": "a calculated one from the Materials Project"}, "values": {"sites": {"Ce1": {"Vzz_1e21_V_per_m2": null}, "Ce2": {"Vzz_1e21_V_per_m2": null}, "Cu": {"Vzz_1e21_V_per_m2": -1.12, "asymmetry": 0.48, "Vzz_axis": "along c (towards a neighbouring Ge)", "isotope": "63Cu", "quadrupole_coupling_size_MHz": 5.96, "highest_NQR_line_MHz": 3.09}, "Ge1": {"Vzz_1e21_V_per_m2": -11.1, "asymmetry": 0.36, "isotope": "73Ge", "quadrupole_coupling_size_MHz": 52.8, "highest_NQR_line_MHz": 8.71}, "Ge2": {"Vzz_1e21_V_per_m2": -8.83, "asymmetry": 0.88, "isotope": "73Ge", "quadrupole_coupling_size_MHz": 41.8, "highest_NQR_line_MHz": 6.52}, "Ge3": {"Vzz_1e21_V_per_m2": -10.6, "asymmetry": 0.74, "isotope": "73Ge", "quadrupole_coupling_size_MHz": 50.0, "highest_NQR_line_MHz": 7.95}, "Ge4": {"Vzz_1e21_V_per_m2": -9.12, "asymmetry": 0.81, "isotope": "73Ge", "quadrupole_coupling_size_MHz": 43.2, "highest_NQR_line_MHz": 6.81}, "Ge5": {"Vzz_1e21_V_per_m2": 6.54, "asymmetry": 0.98, "isotope": "73Ge", "quadrupole_coupling_size_MHz": 31.0, "highest_NQR_line_MHz": 4.74}, "Ge6": {"Vzz_1e21_V_per_m2": -10.4, "asymmetry": 0.3, "isotope": "73Ge", "quadrupole_coupling_size_MHz": 49.4, "highest_NQR_line_MHz": 8.18}}}, "ground_state": {"method": "r²SCAN", "program": "dft", "energy_above_hull_meV_per_atom": 61, "magnetic_order": "ferrimagnetic", "kind_of_order_is_decided_in_this_method": false}, "notes_on_the_results": {"notes": ["In 10²¹ V/m², Vzz comes out as −2.82 (asymmetry 0.20) at Ce1 and +4.02 (asymmetry 0.86) at Ce2. That isn't given as a value, since the f shell may be partly filled, and this calculation can't be relied on for which of its orbitals are filled.", "At Cu, a coarser mesh of k-points changes the gradient by 15%.", "At Ge1, Ge2, Ge3, Ge4, Ge5 and Ge6, a coarser mesh of k-points may change the gradient by up to a quarter, or by 0.04 × 10²¹ V/m² where it is small.", "The gradients are those of the magnetic state, whose order, uneven filling of the orbitals or slight distortion can give a site a gradient or an asymmetry that the structure's symmetry forbids. Where it makes a site's atoms differ, the largest is given. Vzz runs from −2.82 to −2.43 at Ce1. An NQR line leaves out the hyperfine field of that order, which would split it.", "Where the asymmetry is near 1, Vzz's sign and axis say little.", "The remaining notes are on the crystal's structure and ground state.", "The crystal lies 61 meV per atom above another structure of this formula, one built by analogy with a form of Dy₂PdGe₆, in space group Cmce, which is not calculated here and has only an estimate. Such an estimate is often off by about 5 meV per atom. The estimate rests on a stored DFT result in the DFT code's r²SCAN.", "The magnetic order is undecided, since the lowest states are too close to rank with confidence.", "In its magnetic order, a distortion shifts atoms by up to 0.01 Å, which is averaged out in the structure that is given."]}, "run_times": {"this_property": ["r²SCAN single point with electric field gradients (18 atoms, 605 k-points, spin-polarised): 96 min on 32 vCPUs (Intel Xeon).", "r²SCAN single point with electric field gradients (18 atoms, 240 k-points, spin-polarised): 13 min on 16 vCPUs (AMD EPYC).", "r²SCAN single point with electric field gradients, with its SCF unconverged (18 atoms, 240 k-points, spin-polarised): 17 min on 16 vCPUs (AMD EPYC).", "r²SCAN single point (18 atoms, 240 k-points, spin-polarised): 20 min on 32 vCPUs (AMD EPYC).", "Together these used 70 vCPU-hours."]}}